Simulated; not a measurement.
{"formula": "Pt2TeSe3", "space_group": "C2/m", "property": "orbital make-up of the electronic states", "method": {"name": "r²SCAN+rVV10, with Löwdin's projections of the states", "program": "our DFT code", "known_error": "In our tests on 61 crystals, our DFT code and VASP agreed within 0.05 eV on a centre and 1 point on a share nine times in ten, but another choice of orbitals often changes a share by 10 to 60% of itself, and typically moves a centre by 0.1 eV, or by 0.3 for an early metal's d and 0.7 for a metal's p."}, "notes": ["Our DFT code projects the states on free atoms' orbitals, made orthogonal by Löwdin's method, and our own script averages over energy, so counts and shares are approximate.", "A shell's centre is the mean energy of the middle 80% of its filled states, over all its element's atoms, and its marks are the means around their 10% and 90% points. Its count includes its share of the bonds, so a formally empty shell has one too.", "Energies are from the valence-band top, and states are counted down to −12 eV, or −17 for Te 5s, Te 5p and Se 4p. A shell may have gaps between its marks, so its centre is a mean and needn't be a level. Weight in a distant band can pull a mark far out, and the centre too.", "The shares of the highest filled and the lowest empty state are means over any states that are degenerate with them. Those within 0.3 eV can differ, since a flatter band nearby can outweigh that state.", "The rest of the states lies in shells that aren't named, such as most elements' outer s, or in no orbital, as between the atoms. Most metals' empty p shells aren't projected on, so their neighbours' counts and shares take in part of that weight.", "These states are calculated without spin–orbit coupling, which would split Pt 5d, Se 4p and Te 5p, and could mix or swap the make-up of the band edges.", "The remaining notes are on the crystal's structure and ground state.", "Without spin–orbit coupling, a narrow gap in r²SCAN+rVV10 of a compound of Sb, Te, Hg or Tl can be too wide as well as too narrow."], "structure": {"cell": {"a": 15.853, "b": 3.764, "c": 13, "beta": 131.43}, "sites": [["Pt", "4i", 0.2456, 0, 0.1201], ["Pt", "4i", 0.253, 0, 0.6249], ["Te", "4i", 0.1233, 0, 0.1916], ["Se", "4i", 0.1472, 0, 0.7079], ["Se", "4i", 0.362, 0, 0.5468], ["Se", "4i", 0.3615, 0, 0.0506]], "relaxed_in": "r²SCAN+rVV10", "starting_structure": "a calculated one from the Alexandria database"}, "values": {"filled_shells": {"Pt 5d": {"electrons_per_atom": 8.5, "centre_eV": -4.25, "lower_mark_eV": -6.0, "upper_mark_eV": -2.1}, "Te 5s": {"electrons_per_atom": 1.9, "centre_eV": -11.79, "lower_mark_eV": -12.5, "upper_mark_eV": -6.4}, "Te 5p": {"electrons_per_atom": 4.0, "centre_eV": -3.54, "lower_mark_eV": -6.3, "upper_mark_eV": -0.9}, "Se 4p": {"electrons_per_atom": 4.3, "centre_eV": -3.55, "lower_mark_eV": -6.2, "upper_mark_eV": -1.0}}, "shares_within_0.3_eV_of_the_valence_band_top_percent": {"Se 4p": 63, "Te 5p": 29, "Pt 5d": 6, "the rest": 2}, "shares_within_0.3_eV_of_the_conduction_band_bottom_percent": {"Se 4p": 38, "Pt 5d": 32, "Te 5p": 22, "Te 5s": 1, "the rest": 8}, "shares_of_the_highest_filled_state_percent": {"Se 4p": 68, "Te 5p": 29, "Pt 5d": 2, "the rest": 1}, "shares_of_the_lowest_empty_state_percent": {"Se 4p": 34, "Pt 5d": 33, "Te 5p": 25, "the rest": 8}}, "ground_state": {"method": "r²SCAN+rVV10", "program": "our DFT code", "energy_above_hull_meV_per_atom": 34, "magnetic_order": "none"}, "run_times": {"this_property": ["Our DFT code, r²SCAN+rVV10 single point with density of states (12 atoms, 8×8×8 k-mesh, 16×16×16 k-mesh for the density of states): 3.4 min on 16 vCPUs (AMD EPYC)."]}}